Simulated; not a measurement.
{"formula": "LaAuSn2", "space_group": "Immm", "property": "Bader charges", "method": {"name": "r²SCAN, with Bader's analysis of the density", "program": "our DFT code", "known_error": "In our tests on over 100 crystals, our DFT code's and VASP's mean charges of an element differed by 0.01 e in the median, and by about 0.3 e at most, in perchlorates, where our DFT code's match a calculation with all the electrons."}, "notes": ["Sites are numbered by element in the order of the structure's list, and are given only where an element's atoms differ by 0.05 e or more.", "A Bader charge is not an oxidation state: in a salt it's usually smaller, and in an alloy it also counts how the atoms share the space.", "Our own script averages the atoms' charges, and gives any maximum of the density on a bond between two like atoms of a non-metal or metalloid to those atoms.", "Electrons between the atoms, as in an electride, count as an atom's unless the density has a maximum there.", "The values leave out spin–orbit coupling.", "The remaining notes are on the crystal's structure and ground state.", "r²SCAN puts grey tin, the reference for Sn, about 0.1 eV per atom too far below white tin, the metal (against the real difference in Mehl et al., arXiv:2010.07168). So a metal's formation energy can be about 0.1 eV too high for each Sn atom, as our fit to measured intermetallics also finds, with a wide scatter. That changes its energy above the hull only where elemental Sn is a competing phase."], "structure": {"cell": {"a": 4.734, "b": 9.55, "c": 18.657}, "sites": [["La", "4g", 0, 0.246, 0], ["La", "4i", 0, 0, 0.2002], ["Au", "8l", 0, 0.254, 0.3537], ["Sn", "4i", 0, 0, 0.4246], ["Sn", "4j", 0.5, 0, 0.0744], ["Sn", "8l", 0, 0.3461, 0.1963]], "relaxed_in": "r²SCAN", "starting_structure": "a calculated one from the Alexandria database"}, "values": {"mean_charges_e": {"La": 1.49, "Au": -1.16, "Sn": -0.17}, "charges_of_unlike_sites_e": {"La1": 1.55, "La2": 1.44, "Sn1": -0.21, "Sn2": -0.53, "Sn3": 0.03}, "mean_basin_volumes_Å3": {"La": 24.7, "Au": 26.6, "Sn": 27.1}}, "ground_state": {"method": "r²SCAN", "program": "our DFT code", "energy_above_hull_meV_per_atom": 45, "magnetic_order": "none"}, "notes_on_the_results": {"notes": ["The remaining notes are on the crystal's structure and ground state.", "Another structure of this formula, one from Alexandria in space group P2_1/m, lies 33 meV per atom below the crystal."]}, "run_times": {"this_property": ["Our DFT code, r²SCAN single point with Bader charges (16 atoms, 288 k-points): 31 s on 16 vCPUs (Intel Xeon)."]}}